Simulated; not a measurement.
{"material": "amorphous SiO₂/largely crystalline HfO₂ with an oxide layer of 75% Ge and 25% In", "family": "dipole layers between amorphous silica and largely crystalline hafnia", "design": {"dopant": "In", "codopant": "Ge", "share": 75}, "added_cations_1e14_per_cm2": {"Ge": 5.44, "In": 1.81}, "method": "Learned potentials made this structure. NEP89 quenched the two films, and PET-MAD relaxed them, and then, with every mass set to 25 u, melted the middle of the stack at 5000 K, held it at 3200 K for 4.5 ps, cooled it to 1400 K in 9 ps and then to 100 K, and relaxed it. r²SCAN at 500 eV (PAW, Γ point, dipole correction) then relaxed it for up to 12 steps, towards 0.12 eV/Å. Atoms tagged 0 stayed where the potentials put them, and those tagged 2 moved as one body. The undoped stacks' and crystalline oxides' values were calculated beforehand in the DFT code, with the same PAW files. A threshold shift is the vacuum step of a blank, which is the same stack with a layer of HfO₂, less this stack's.", "check_against_measurements": "This method missed its check: for six elements, differences between mean shifts were 0.32 V off, where 0.25 was allowed and predicting no change gives 0.44. That supports a large change's direction, and not its size. The other quantities are unchecked. No measured shift was compared for Ge. No measured shift was compared for In.", "limits": "There is no silicon channel, gate metal or fixed charge, and the layer was put at the interface by hand. The potentials have no explicit long-range electrostatics. PET-MAD's energies favour large dipoles more than r²SCAN's do, so it probably exaggerates differences between layers. The slab's free faces can set its gap. The melt's height is fixed by an assumed volume for each oxide, which the added thickness mostly repeats.", "note": "This is one small glass. Its step scatters from glass to glass by 0.6 to 1.2 V, depending on the layer, so only the mean of many is a prediction. A state's shares are as the DFT code divides it among the atoms, and another division would give other shares.", "zero_of_the_shifts": "The blank only adds HfO₂ to HfO₂, which should shift nothing, yet its vacuum step lies 0.26 ± 0.05 V from that of the stack with no layer, for an unknown cause. So the zero of these shifts is unsure by about that much, and those from the blank were mostly more negative than the measured ones. This layer's mean shift is negative from the blank and positive from the stack with no layer, so the calculation doesn't show which way it moves a threshold.", "threshold_shift_of_all_cells_V": {"mean": -0.107, "standard_error": 0.071, "cells": 124, "mean_from_the_stack_with_no_layer": 0.168}, "r2SCAN": {"vacuum_step_hafnia_less_silica_eV": -2.595, "slab_gap_eV": 3.759, "highest_filled_state_shares": {"O": 0.96, "Si": 0.02, "Hf": 0.0, "Ge": 0.01, "In": 0.0}, "lowest_empty_state_shares": {"O": 0.58, "Si": 0.01, "Hf": 0.15, "Ge": 0.07, "In": 0.18}, "threshold_shift_V": 1.133, "largest_force_left_eV_per_angstrom": 0.116, "dopants": {"Ge": {"effective_coordination_number": 3.95, "oxygen_bond_angstrom": 1.754, "share_of_its_oxygens_on_Si": 0.48, "share_of_its_oxygens_on_Hf": 0.43}, "In": {"effective_coordination_number": 5.04, "oxygen_bond_angstrom": 2.154, "share_of_its_oxygens_on_Si": 0.0, "share_of_its_oxygens_on_Hf": 1.0}}, "Si_O_Si_bridges": 40, "oxygens_on_one_Si": 16, "O_O_bonds": 0}, "structure_from_the_learned_potentials": {"cell_angstrom": [10.5, 10.5, 29.0], "elements": "O Si O O O O O O O O O O O Si Si Si O O Si Si O O O O Si Si O Si Si O Si O Si O O O O Si O Si Si O O O Si O O O O O Si O O O O O O O Si O Si O Si O O Si Si Si Si O O O Hf O O Hf Hf O O O O O O O O O O O O Hf O O O Hf O Hf O O O O O O Hf O Hf O O Hf Hf Hf O O Hf O O O Hf Hf O O O O Hf O Hf Hf O Hf O Hf O Hf O O Hf Hf O O O Hf O O O Hf Ge O O In O Ge O O O O Ge O O O O O O Ge O Ge Ge O In", "tags": "01100111000100001100110111110001100100111000001010010110000111100011001111121122222111212221111211212221112211212222112211212122112221122211121211111111111111111111111", "positions_angstrom": [[9.02, 7.674, 5.988], [8.938, 9.538, 14.037], [3.638, 7.891, 10.311], [6.569, 7.898, 8.597], [5.704, 0.952, 7.639], [2.987, 8.295, 14.641], [7.929, 6.223, 11.951], [2.609, 1.657, 9.731], [7.184, 9.766, 6.05], [5.627, 4.313, 5.421], [6.888, 3.154, 7.306], [1.363, 1.177, 14.425], [9.786, 10.264, 5.947], [10.114, 6.482, 6.326], [3.222, 9.884, 6.268], [6.782, 3.162, 5.678], [1.153, 7.074, 13.519], [5.494, 8.402, 14.851], [4.653, 4.762, 6.687], [9.652, 3.538, 5.962], [5.487, 6.066, 10.248], [1.222, 6.675, 10.556], [3.261, 10.345, 7.82], [5.94, 2.553, 9.69], [4.698, 7.122, 11.238], [2.138, 7.798, 9.706], [1.745, 9.411, 9.659], [2.763, 6.92, 13.79], [9.175, 4.836, 8.584], [6.327, 1.685, 5.187], [5.993, 0.391, 6.115], [5.921, 8.023, 11.811], [4.162, 9.392, 14.808], [0.166, 2.249, 5.82], [3.303, 5.57, 6.263], [10.472, 4.979, 12.345], [5.41, 5.811, 7.653], [2.508, 6.942, 6.68], [3.994, 10.336, 13.518], [4.402, 1.172, 12.706], [7.638, 8.978, 9.233], [2.224, 7.022, 8.272], [3.272, 8.268, 6.187], [9.987, 6.098, 7.918], [8.67, 9.215, 6.478], [1.891, 0.118, 5.646], [8.268, 8.358, 10.584], [4.352, 3.371, 7.524], [6.989, 10.387, 9.582], [10.084, 5.055, 5.515], [0.534, 0.724, 6.35], [10.004, 4.559, 9.921], [1.067, 7.062, 5.968], [0.973, 3.782, 15.685], [4.988, 0.58, 11.32], [8.748, 9.251, 8.1], [8.274, 3.358, 5.106], [9.363, 3.619, 7.545], [5.638, 2.512, 8.112], [3.161, 2.154, 12.287], [7.529, 7.776, 11.907], [3.768, 6.68, 12.525], [0.672, 5.149, 10.889], [4.597, 10.316, 5.547], [0.81, 0.624, 7.979], [6.348, 6.304, 8.853], [2.134, 2.454, 11.078], [5.691, 7.053, 15.766], [2.168, 0.381, 8.869], [7.698, 5.417, 8.848], [8.024, 8.474, 13.258], [1.9, 4.04, 10.833], [9.092, 4.719, 19.81], [7.716, 6.057, 19.452], [3.878, 3.985, 20.159], [2.066, 0.812, 23.461], [2.043, 10.181, 19.662], [5.306, 6.684, 19.321], [3.816, 7.21, 23.893], [3.815, 10.018, 23.834], [7.314, 10.019, 23.841], [7.317, 1.961, 23.892], [3.816, 4.768, 23.839], [9.011, 8.557, 18.318], [3.646, 8.804, 20.254], [5.629, 1.458, 18.078], [9.056, 4.815, 21.885], [0.806, 6.593, 16.394], [9.065, 7.536, 22.078], [9.065, 0.814, 23.464], [5.564, 10.063, 21.88], [8.09, 0.276, 14.593], [9.146, 3.478, 18.254], [3.841, 7.794, 18.439], [0.374, 3.504, 20.246], [2.066, 6.062, 23.466], [3.983, 3.41, 16.372], [2.647, 6.084, 18.378], [9.055, 10.063, 21.879], [0.374, 8.827, 20.236], [7.314, 4.77, 23.847], [5.565, 4.814, 21.884], [5.567, 0.813, 23.465], [5.538, 9.091, 18.283], [5.715, 4.798, 19.723], [6.115, 4.249, 17.816], [3.816, 1.958, 23.891], [0.317, 3.399, 22.366], [9.116, 9.958, 19.811], [3.79, 1.429, 17.304], [2.064, 4.81, 21.883], [4.027, 10.392, 16.107], [3.818, 8.648, 22.363], [2.067, 2.284, 22.074], [5.566, 7.535, 22.08], [2.063, 10.059, 21.878], [1.993, 4.794, 19.767], [0.383, 2.292, 18.365], [0.314, 10.018, 23.831], [0.317, 7.21, 23.891], [7.267, 8.976, 20.261], [0.159, 0.804, 19.684], [0.316, 8.647, 22.361], [0.731, 1.7, 11.462], [7.316, 3.404, 22.368], [5.73, 0.027, 19.629], [7.317, 7.212, 23.894], [3.817, 3.399, 22.365], [1.918, 1.013, 17.875], [7.45, 2.06, 13.749], [0.318, 1.959, 23.89], [9.065, 6.065, 23.469], [5.568, 2.286, 22.079], [7.295, 3.604, 20.273], [7.119, 7.706, 18.537], [5.567, 6.064, 23.469], [9.066, 2.287, 22.077], [0.315, 4.769, 23.837], [6.862, 2.813, 15.771], [2.314, 5.006, 16.455], [3.803, 0.735, 19.429], [2.066, 7.533, 22.076], [5.791, 5.514, 15.13], [7.316, 8.653, 22.365], [6.475, 1.146, 10.631], [9.216, 5.998, 14.57], [5.464, 2.002, 13.568], [0.382, 7.598, 18.245], [7.651, 1.485, 11.839], [8.867, 5.222, 13.025], [9.713, 2.3, 13.819], [7.787, 3.952, 13.357], [7.028, 7.239, 16.646], [10.018, 10.047, 12.884], [5.655, 4.062, 16.1], [2.939, 5.62, 14.733], [1.879, 3.644, 18.136], [0.199, 5.932, 19.446], [9.821, 8.699, 15.156], [9.93, 1.64, 16.677], [7.718, 0.794, 19.223], [0.286, 1.073, 12.992], [2.066, 8.814, 18.16], [0.249, 2.274, 15.28], [0.014, 7.108, 14.857], [4.361, 6.971, 16.693], [7.477, 2.358, 17.767]]}, "structure_after_r2SCAN": {"cell_angstrom": [10.5, 10.5, 29.0], "elements": "O Si O O O O O O O O O O O Si Si Si O O Si Si O O O O Si Si O Si Si O Si O Si O O O O Si O Si Si O O O Si O O O O O Si O O O O O O O Si O Si O Si O O Si Si Si Si O O O Hf O O Hf Hf O O O O O O O O O O O O Hf O O O Hf O Hf O O O O O O Hf O Hf O O Hf Hf Hf O O Hf O O O Hf Hf O O O O Hf O Hf Hf O Hf O Hf O Hf O O Hf Hf O O O Hf O O O Hf Ge O O In O Ge O O O O Ge O O O O O O Ge O Ge Ge O In", "tags": "01100111000100001100110111110001100100111000001010010110000111100011001111121122222111212221111211212221112211212222112211212122112221122211121211111111111111111111111", "positions_angstrom": [[9.02, 7.674, 5.988], [9.042, 9.631, 14.072], [3.667, 7.897, 10.328], [6.569, 7.898, 8.597], [5.704, 0.952, 7.639], [3.18, 8.345, 14.709], [8.05, 6.332, 12.051], [2.608, 1.637, 9.766], [7.184, 9.766, 6.05], [5.627, 4.313, 5.421], [6.888, 3.154, 7.306], [1.494, 1.277, 14.569], [9.786, 10.264, 5.947], [10.114, 6.482, 6.326], [3.222, 9.884, 6.268], [6.782, 3.162, 5.678], [1.287, 7.167, 13.589], [5.698, 8.555, 14.859], [4.653, 4.762, 6.687], [9.652, 3.538, 5.962], [5.524, 6.085, 10.272], [1.254, 6.698, 10.557], [3.261, 10.345, 7.82], [5.942, 2.551, 9.694], [4.754, 7.158, 11.252], [2.17, 7.808, 9.702], [1.768, 9.417, 9.665], [2.896, 6.989, 13.847], [9.175, 4.836, 8.584], [6.327, 1.685, 5.187], [5.993, 0.391, 6.115], [5.984, 8.058, 11.823], [4.325, 9.485, 14.855], [0.166, 2.249, 5.82], [3.303, 5.57, 6.263], [10.587, 5.021, 12.351], [5.41, 5.811, 7.653], [2.508, 6.942, 6.68], [4.036, 10.446, 13.598], [4.49, 1.252, 12.76], [7.637, 8.983, 9.225], [2.224, 7.022, 8.272], [3.272, 8.268, 6.187], [9.987, 6.098, 7.918], [8.67, 9.215, 6.478], [1.891, 0.118, 5.646], [8.302, 8.386, 10.569], [4.352, 3.371, 7.524], [6.991, 10.392, 9.591], [10.084, 5.055, 5.515], [0.534, 0.724, 6.35], [10.018, 4.584, 9.931], [1.067, 7.062, 5.968], [1.168, 3.721, 16.135], [5.079, 0.609, 11.405], [8.748, 9.251, 8.1], [8.274, 3.358, 5.106], [9.363, 3.619, 7.545], [5.638, 2.512, 8.112], [3.269, 2.24, 12.292], [7.6, 7.862, 11.928], [3.861, 6.724, 12.568], [0.722, 5.169, 10.861], [4.597, 10.316, 5.547], [0.81, 0.624, 7.979], [6.348, 6.304, 8.853], [2.21, 2.502, 11.094], [5.954, 7.244, 15.809], [2.168, 0.381, 8.869], [7.698, 5.417, 8.848], [8.106, 8.64, 13.233], [1.963, 4.074, 10.786], [9.436, 4.975, 19.862], [8.055, 6.308, 19.48], [4.253, 4.302, 20.254], [2.446, 1.13, 23.529], [2.39, 10.47, 19.699], [5.64, 6.946, 19.361], [4.195, 7.529, 23.961], [4.195, 10.336, 23.902], [7.694, 10.338, 23.909], [7.697, 2.279, 23.96], [4.195, 5.087, 23.907], [9.37, 8.82, 18.378], [4.0, 9.096, 20.302], [6.028, 1.613, 18.002], [9.435, 5.133, 21.953], [0.974, 6.704, 16.457], [9.444, 7.854, 22.145], [9.444, 1.132, 23.532], [5.944, 10.381, 21.948], [8.223, 0.382, 14.652], [9.488, 3.744, 18.306], [4.196, 8.069, 18.485], [0.743, 3.787, 20.302], [2.446, 6.381, 23.534], [4.29, 3.593, 16.436], [2.906, 6.399, 18.429], [9.434, 10.382, 21.947], [0.742, 9.129, 20.307], [7.693, 5.089, 23.915], [5.944, 5.133, 21.952], [5.946, 1.132, 23.533], [5.903, 9.338, 18.326], [6.095, 5.062, 19.767], [6.447, 4.451, 17.872], [4.195, 2.277, 23.959], [0.696, 3.718, 22.433], [9.485, 10.246, 19.864], [4.147, 1.596, 17.292], [2.443, 5.129, 21.951], [4.264, 10.466, 16.174], [4.197, 8.967, 22.43], [2.446, 2.602, 22.142], [5.945, 7.854, 22.148], [2.443, 10.378, 21.946], [2.359, 5.102, 19.862], [0.759, 2.616, 18.39], [0.693, 10.336, 23.899], [0.696, 7.529, 23.959], [7.638, 9.254, 20.312], [0.521, 1.101, 19.705], [0.696, 8.966, 22.429], [0.808, 1.825, 11.596], [7.695, 3.722, 22.436], [6.108, 0.293, 19.641], [7.697, 7.53, 23.962], [4.196, 3.718, 22.433], [2.248, 1.296, 17.876], [7.552, 2.138, 13.742], [0.697, 2.278, 23.958], [9.444, 6.383, 23.536], [5.948, 2.604, 22.147], [7.668, 3.896, 20.366], [7.483, 7.967, 18.572], [5.946, 6.382, 23.537], [9.445, 2.606, 22.145], [0.694, 5.087, 23.904], [7.138, 3.024, 15.755], [2.53, 5.181, 16.583], [4.171, 1.001, 19.401], [2.445, 7.852, 22.144], [6.058, 5.708, 15.185], [7.695, 8.971, 22.433], [6.526, 1.167, 10.636], [9.403, 5.976, 14.63], [5.56, 2.06, 13.646], [0.739, 7.84, 18.3], [7.701, 1.517, 11.85], [9.0, 5.282, 13.049], [9.851, 2.429, 13.993], [7.912, 3.997, 13.261], [7.285, 7.466, 16.697], [10.167, 10.171, 12.987], [5.951, 4.263, 16.173], [3.05, 5.682, 14.802], [2.324, 3.91, 18.298], [0.535, 6.215, 19.546], [9.892, 8.734, 15.174], [10.033, 1.725, 16.875], [8.068, 1.074, 19.297], [0.419, 1.199, 13.132], [2.4, 9.09, 18.217], [0.372, 2.327, 15.457], [0.138, 7.167, 14.914], [4.635, 7.165, 16.75], [7.926, 2.485, 17.665]]}, "run_times": ["melt and quench of 2 cells with the learned potential PET-MAD, 64 runs (167 atoms): 2,345 to 8,513 s each on 4 vCPUs (AMD EPYC, Intel Xeon).", "r²SCAN relaxation, 126 runs (167 atoms): 116 to 744 s each on 16 vCPUs (AMD EPYC, Intel Xeon).", "HSE06 single point, 4 runs (167 atoms): 436 to 985 s each on 16 vCPUs (AMD EPYC, Intel Xeon).", "r²SCAN relaxation (167 atoms): 988 s on 16 vCPUs (Intel Xeon)."]}